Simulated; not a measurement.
{"formula": "AgCu2PS4", "space_group": "I-42m", "property": "point defect", "of": {"defect": "Mg on Cu's site"}, "method": {"name": "DD-RSH-CAM supercell at one k-point, with the atoms held where r²SCAN left them after a search in PBEsol, and corrected for its size", "program": "VASP 6.6.1, with our DFT code for the band gap and the permittivities, and pydefect 0.10.1 for the correction", "known_error": "Seventeen donors' levels were 0.19 eV from measured ones on average, but the six deeper than 0.1 eV were 0.4 off and the worst 1.7."}, "notes": ["Charges from +1 to −1 were calculated, in a supercell of 48 atoms whose images lie 10.0 Å apart. There, at one mean-value k-point, away from Γ, VASP relaxed eleven defect structures with PBEsol, and then, with r²SCAN, the best at each charge that the defect held. A relaxation stops, often at its first step in the second functional, once it is predicted to gain under 4 meV more in the first or 8 meV in the second, and that gain is counted. One that runs out of steps may have up to 50 meV left. The size correction (after Kumagai and Oba) uses a static permittivity of 9.8 to 10.0 by axis.", "This Mg has its usual valence at a charge of +1, so at −1 the last electrons may be trapped on the host's atoms beside it, or lie in its own 3s shell. Only the nearest neighbours are listed, so longer bonds may be left out.", "The remaining notes are on the crystal's structure and ground state.", "r²SCAN puts Cu's and Ag's filled d levels too high, so such a compound's gap is typically 0.6 to 1.1 eV too narrow, and can close."], "caution": "Some of these results are doubtful; see the notes after them.", "structure": {"cell": {"a": 5.503, "c": 9.73}, "sites": [["Ag", "2a", 0, 0, 0], ["Cu", "4d", 0, 0.5, 0.25], ["P", "2b", 0, 0, 0.5], ["S", "8i", 0.2139, 0.2139, 0.3722]], "relaxed_in": "r²SCAN", "starting_structure": "a calculated one from the Alexandria database"}, "values": {"host_band_gap_eV": 2.94, "stable_charges": [1, -1], "transition_levels": [{"charges": "+1/-1", "above_valence_band_eV": 2.33, "below_conduction_band_eV": 0.61}]}, "ground_state": {"method": "r²SCAN", "program": "our DFT code", "energy_above_hull_meV_per_atom": 0, "magnetic_order": "none"}, "notes_on_the_results": {"notes": ["VASP then ran DD-RSH-CAM on four of the defect's structures and on the perfect cell, with the atoms held. Those are the states that were stable in r²SCAN or might become so, and the hybrid hasn't tested any other charge. The valence-band top is the perfect cell's highest level, moved by r²SCAN's step from its k-point to the true top, and the gap of 2.9 eV is DD-RSH-CAM's by our DFT code. DD-RSH-CAM's share of exact exchange falls from 100% at short range to 12% at long range, which is the inverse of the crystal's electronic permittivity, and is half way between at 0.4 Å. In our tests DD-RSH-CAM gives Cu₂O its measured gap, but makes those of CuCl, CuBr and CuI 0.5 to 0.8 eV too wide.", "As the Fermi level rises through the gap, the defect's charge goes from +1 to −1. (+1/−1) lies 2.33 eV above the valence-band top and 0.61 eV below the conduction-band bottom. It takes more than one electron at once (negative U), and there the charge 0 lies 0.23 eV higher.", "Counting from the valence-band top, the study from r²SCAN's energies, in HSE06's gap of 2.5 eV, has (+1/−1) at 1.98 eV. That puts (+1/−1) 0.55 eV below HSE06's conduction-band bottom.", "At a charge of +1, it has 4 S at 2.42 Å, where Cu had 4 S at 2.30 Å. At a charge of −1, it has 4 S at 2.31 to 2.48 Å, where Cu had 4 S at 2.30 Å, and one S atom has moved 0.7 Å off its site.", "Another form of this crystal is 2 meV per atom lower, so this one may be unstable to a distortion that this supercell can't hold."]}, "run_times": {"this_property": ["Our DFT code, r²SCAN DFPT permittivity and Born charges with their ground state (8 atoms, 5×5×5 k-mesh, further k-points of its own for the field's response): 19 s on 16 vCPUs (AMD EPYC).", "Our DFT code, RPA@r²SCAN dielectric matrix at one q-point with its ground state (8 atoms, 4 k-points, 1,323 empty bands, 150 eV screening cutoff): 22 s on 16 vCPUs (Intel Xeon).", "Our DFT code, DD-RSH-CAM single point (8 atoms, 75 k-points): 24 s on 16 vCPUs (Intel Xeon).", "Our DFT code, DD-RSH-CAM's screened stand-in single point with band energies (8 atoms, 75 k-points, bands at 3 k-points): 63 s on 16 vCPUs (Intel Xeon).", "Our DFT code, r²SCAN single point (8 atoms, 75 k-points): 4 s on 4 vCPUs (AMD EPYC).", "Our DFT code, HSE06 single point with band energies (8 atoms, 75 k-points, bands at 3 k-points): 39 s on 16 vCPUs (AMD EPYC).", "Our DFT code, r²SCAN single point with band energies (8 atoms, 147 k-points, bands at 4 k-points): 10 s on 4 vCPUs (AMD EPYC).", "Our DFT code, r²SCAN DFPT Γ-point phonons, permittivity and Born charges with their ground state (8 atoms, 5×5×5 k-mesh, further k-points of its own for the field's response): 34 s on 16 vCPUs (AMD EPYC).", "pydefect, finite-size charge corrections, 15 runs: 2 to 3 s each on 4 vCPUs (AMD EPYC), summing to 36 s.", "Its runs, timed or not, include those on the perfect crystal, and the semilocal search for the defect's structures."]}}